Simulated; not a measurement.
{"formula": "Sr2CuRhO6", "space_group": "I4/m", "property": "electric field gradients and quadrupole couplings", "method": {"name": "r²SCAN", "program": "dft", "known_error": "In our tests on 74 crystals, none a known magnet or with a U, 83 quadrupole couplings lay typically 10% from the measured ones, but small ones can be far off, and in four salts with nearly degenerate d orbitals Fe's Mössbauer splittings were mostly 1.6 to 3 times too large."}, "notes": ["The gradients are for atoms at rest. Vzz is the tensor's principal value of largest size. A coupling is the size of eQVzz/h, for the isotope's tabulated quadrupole moment Q (Stone, IAEA, INDC(NDS)-0833, 2021). A site's number counts its element's sites in the structure's order.", "The gradients are those of the magnetic state, whose order, uneven filling of the orbitals or slight distortion can give a site a gradient or an asymmetry that the structure's symmetry forbids. Where it makes a site's atoms differ, the largest is given. An NQR line leaves out the hyperfine field of that order, which would split it.", "The remaining notes are on the crystal's structure and ground state.", "Without a U, r²SCAN can turn an insulating oxide or halide with moments into a metal.", "r²SCAN can give a metal moments that are too large, or that the real one lacks, and can choose the wrong order."], "caution": "Some of these results are doubtful; see the notes after them.", "values": {"sites": {"Sr": {"Vzz_1e21_V_per_m2": -5.12, "asymmetry": 0.0, "isotope": "87Sr", "quadrupole_coupling_size_MHz": 37.8, "highest_NQR_line_MHz": 6.3}, "Cu": {"Vzz_1e21_V_per_m2": -4.64, "asymmetry": 0.0, "Vzz_axis": "along c (towards a neighbouring O)", "isotope": "63Cu", "quadrupole_coupling_size_MHz": 24.7, "highest_NQR_line_MHz": 12.3}, "Rh": {"Vzz_1e21_V_per_m2": 5.3, "asymmetry": 0.0}, "O1": {"Vzz_1e21_V_per_m2": 11.7, "asymmetry": 0.0, "isotope": "17O", "quadrupole_coupling_size_MHz": 7.23, "highest_NQR_line_MHz": 2.17}, "O2": {"Vzz_1e21_V_per_m2": 11.1, "asymmetry": 0.01, "isotope": "17O", "quadrupole_coupling_size_MHz": 6.87, "highest_NQR_line_MHz": 2.06}}}, "structure": {"cell": {"a": 5.428, "c": 8.121}, "sites": [["Sr", "4d", 0, 0.5, 0.25], ["Cu", "2a", 0, 0, 0], ["Rh", "2b", 0, 0, 0.5], ["O", "4e", 0, 0, 0.2602], ["O", "8h", 0.2031, 0.3004, 0]], "relaxed_in": "r²SCAN", "starting_structure": "a calculated one from the Alexandria database"}, "ground_state": {"method": "r²SCAN", "program": "dft", "energy_above_hull_meV_per_atom": 25, "magnetic_order": "ferromagnetic"}, "notes_on_the_results": {"notes": ["By Löwdin's projections, Cu's d orbitals hold 9.16 electrons, and dxy + dx²−y² − (dxz + dyz)/2 − dz² is −0.22, with z along the axis of Vzz. These counts move charge from anions to cations, so they compare only between sites with like neighbours, and to about 0.03 electron. A positive imbalance makes Vzz more positive, but uneven p orbitals, which aren't counted, often outweigh it.", "At Sr, Rh, O1 and O2, a coarser mesh of k-points may change the gradient by up to a quarter, or by 0.04 × 10²¹ V/m² where it is small.", "The remaining notes are on the crystal's structure and ground state.", "The Cu and Rh ions lie on a symmetry axis and, by a rough count from the net moment, may have their d level partly filled, and no run started from a Jahn–Teller distortion that alternates from ion to ion. So r²SCAN could have missed a gap that needs such a distortion, or an order of the orbitals or charges.", "The ground state leaves out spin–orbit coupling, which is strong on Rh, and can change or remove the moments, and with them the order and any gap."]}, "run_times": {"this_property": ["r²SCAN single point with electric field gradients, 2 runs (10 atoms, spin-polarised): 45 s (12×12×12 k-mesh) and 93 s (15×15×15 k-mesh) on 16 vCPUs (AMD EPYC).", "r²SCAN single point (10 atoms, 864 k-points, spin-polarised): 32 s on 16 vCPUs (AMD EPYC).", "Together these used 45 vCPU-minutes."]}}